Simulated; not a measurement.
{"formula": "TmCuAs2", "space_group": "P4/nmm", "property": "Seebeck coefficient against doping and temperature", "of": {"carriers": "electrons"}, "method": {"name": "Boltzmann equation at a constant relaxation time, on HSE06's bands without spin–orbit coupling, as our own script fitted them to its levels and r²SCAN's", "program": "Our DFT code and BoltzTraP2 26.3.1", "known_error": "In our tests on five undoped semimetals at 300 K, it had the wrong sign in two, and missed the measured coefficients by 8 to 79 μV/K, while it gave another, Fe₂VAl, a false gap of about 1 eV. In later tests with our DFT code on ScAs and WSi₂, whose bands overlap by over 1 eV, it had the right signs, and missed their small coefficients by up to 7 μV/K. Our only test on a doped crystal whose bands overlap by over 0.1 eV in r²SCAN was Cu₃SbSe₄, which is really a semiconductor, and there it missed measured coefficients by up to 370 μV/K. Those tests were with spin–orbit coupling."}, "notes": ["Each mass is that of one parabolic band with as many electrons and the same conductivity or Seebeck coefficient. Those are of the electrons alone, and count the undoped crystal's own among them. The Seebeck mass is null where no such band was found.", "While one sign of carrier conducts, the coefficient depends on how the relaxation time changes with energy, and not on its length. The second set of values has scattering in proportion to the density of states, which in doped crystals missed measurements by more, nearly always falling short, and sometimes had the wrong sign. Among undoped semimetals it had the measured sign in CoSi, NbP, NbAs, TaAs and ScAs, but on r²SCAN's bands not in Fe₂VAl.", "Doping only moves the Fermi level in the static crystal's bands, which is crude at 10²¹ per cm³. Phonon drag and polarons are left out, and whether the crystal can be so doped or so heated isn't calculated.", "The remaining notes are on the crystal's structure and ground state.", "Tm is calculated as trivalent, with its 4f electrons held in the core, so their moment and levels are left out. Its PAW file is pslibrary's, regenerated with an added f projector that was set by agreement with VASP."], "caution": "Some of these results are doubtful; see the notes after them.", "structure": {"origin_choice": 2, "cell": {"a": 3.846, "c": 9.772}, "sites": [["Tm", "2c", 0.25, 0.25, 0.2651], ["Cu", "2a", 0.75, 0.25, 0], ["As", "2b", 0.75, 0.25, 0.5], ["As", "2c", 0.25, 0.25, 0.838]], "relaxed_in": "r²SCAN", "starting_structure": "a measured one from the Crystallography Open Database"}, "values": {"seebeck_coefficient_microvolt_per_K": null}, "ground_state": {"method": "r²SCAN", "program": "our DFT code", "energy_above_hull_meV_per_atom": 0, "magnetic_order_without_4f_moments": "none"}, "notes_on_the_results": {"notes": ["The fit to HSE06's levels misses by more than our check allows. The interpolation misses further points by about 34 meV, which is more than our check allows. So the figures are only a guide, and aren't counted as this crystal's values.", "The bands are r²SCAN's, corrected by a fit to HSE06's own levels at 87 k-points. Near the edges the fit misses a point that is left out of it by about 85 meV, on average.", "The bands have an overlap of 1.23 eV, against an overlap of 1.10 eV in r²SCAN. A narrow gap or an overlap can change much with the method, and these results with it. The 4f electrons of Tm are held in the core. That leaves out their moments, which would scatter the carriers, and their levels, which may lie in the gap and trap them.", "Within 0.3 eV of their bottom, the conduction bands have minima at a point near k = (0.47, 0, 0.08) (4 valleys), at a point near k = (0.41, 0.06, 0) (8 valleys, 0.06 eV higher), at a point near k = (0.33, 0.1, 0) (8 valleys, 0.18 eV higher), at a point near k = (0.3, 0.1, 0.5) (8 valleys, 0.21 eV higher) and further off at other points. Here k is in the reciprocal axes of the conventional cell. Valleys with a barrier of under 15 meV between them count as one.", "These bands leave out spin–orbit coupling, which our DFT code can't give with the PAW files that we made to hold 4f in the core. It would change the coefficient wherever it splits or moves a band's edge. In VASP's r²SCAN, the bands have an overlap of 1.16 eV with it, and an overlap of 0.96 eV without.", "BoltzTraP2 interpolated the bands from 684 k-points that symmetry leaves distinct, and misses further points in and around the overlap by about 34 meV.", "If the real crystal has a gap, even HSE06 may leave it too narrow or closed, since the structure was relaxed without one, which can move the bonds that set it.", "The undoped crystal's own electrons and holes change the coefficient by 10 μV/K or more up to 10²¹ per cm³ at 300 K, up to 10²¹ at 600 K and up to 10²¹ at 900 K, and the second set's often at heavier doping and lower temperature too. Those values, of which some even have their sign reversed, hang on the overlap, and on giving electrons and holes the same relaxation time.", "The undoped values hang on the overlap, and the coefficient above all on the assumption that electrons and holes have the same relaxation time.", "The values without an axis are for grains of all orientations side by side. It can conduct under 5% as well along c as it does at best, so the coefficient there is of little use, and a few carriers of the other sign can set it.", "The highest power factor is sought among the dopings of 10¹⁷ to 10²¹ per cm³ that give the coefficient the carriers' own sign, and leave the Fermi level within 0.5 eV of the overlap. At 300, 600 and 900 K it is still rising at one of those limits. At 300, 600 and 900 K its coefficient is under 100 μV/K in size, so the carriers' own conduction of heat would leave a poor thermoelectric."]}, "run_times": {"this_property": ["Our DFT code, r²SCAN single point with band energies, 10 runs (8 atoms, 384 k-points): from 9 s (bands at 4 k-points) to 51 s (bands at 131 k-points) on 4 vCPUs (Intel Xeon), summing to 4.9 min.", "Gaussian-process model of a hybrid's correction to the bands, 5 runs: 1 to 2 s each on 4 vCPUs (Intel Xeon), summing to 7 s.", "Our DFT code, HSE06 single point with band energies, 4 runs (8 atoms, 64 k-points, light settings): from 1.7 min (bands at 17 k-points) to 3.2 min (bands at 21 k-points) on 16 vCPUs (Intel Xeon), summing to 9.5 min.", "BoltzTraP2, band interpolation and Boltzmann transport (8 atoms, 10 bands, 684 irreducible k-points): 17 s on 4 vCPUs (Intel Xeon).", "BoltzTraP2, band interpolation and search for valleys (8 atoms, 10 bands, 684 irreducible k-points): 15 s on 4 vCPUs (Intel Xeon).", "Together these used 2.9 vCPU-hours."]}}